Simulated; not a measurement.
{"formula": "VPtSi", "space_group": "P6_3/mmc", "property": "magnetic ground state among collinear orders", "method": {"name": "r²SCAN", "program": "dft", "known_error": "On metals of V to Ni other than oxides and halides in our tests, it told rightly whether a magnet has a net moment or is an antiferromagnet in 82 of 96, made strong magnets' net moments 14% too large on average, and gave moments to 13 of 22 that have no magnetic order. Its competing phases and elements may have used any of our builds. Put on one zero, their energies agreed within 0.13 meV per atom in nine of ten, but about one magnetic run in fifty ended in another state."}, "notes": ["The moments are spins alone, and a site's is that within a sphere whose radius is about 0.4 of its atom's shortest bond.", "The values with spin–orbit coupling rest on a further run, with no atom moved and the spins started along c. All the others leave it out.", "Plain r²SCAN's moments in the antiferromagnetic metals that we tested were about right where the measured ones are large, but 1 to 2 μB too high where those are about 2 μB or less. Plain r²SCAN also gives moments, small or large, to many metals that have no magnetic order.", "r²SCAN's large moments on V made several metals' volumes over 5% too large in our tests."], "caution": "Some of these results are doubtful; see the notes after them.", "structure": {"cell": {"a": 4.243, "c": 5.421}, "sites": [["V", "2a", 0, 0, 0], ["Pt", "2c", "1/3", "2/3", 0.25], ["Si", "2d", "1/3", "2/3", 0.75]], "relaxed_in": "r²SCAN", "starting_structure": "a calculated one from the Alexandria database"}, "values": {"magnetic_order": "antiferromagnetic", "kind_of_order_is_decided_in_this_method": true, "net_moment_μB_per_formula_unit": 0.0, "site_moments_μB": {"V": [1.99, -1.99]}, "with_spin_orbit": {"sizes_of_spin_moments_μB": {"V": 2.0}}, "without_it_on_the_same_k_points": {"sizes_of_spin_moments_μB": {"V": 2.01}}, "list_of_orders": [{"order": "the ground state's order (spins opposed in all of the V–V pairs at 2.80 Å and none at 4.20 Å)", "energy_meV_per_magnetic_atom": -104}, {"order": "spins opposed in all of the V–V pairs at 2.80 Å and 2/3 at 4.20 Å", "energy_meV_per_magnetic_atom": -59}, {"order": "spins opposed in half of the V–V pairs at 2.80 Å and none at 4.20 Å", "energy_meV_per_magnetic_atom": -42}, {"order": "spins opposed in none of the V–V pairs at 2.80 Å and 2/3 at 4.20 Å", "energy_meV_per_magnetic_atom": -22}, {"order": "parallel spins", "energy_meV_per_magnetic_atom": 0}]}, "ground_state": {"method": "r²SCAN", "program": "dft", "energy_above_hull_meV_per_atom": 92}, "notes_on_the_results": {"notes": ["By their coarse meshes of k-points, the list's energies can be several meV off.", "The crystal lies 92 meV per atom above another structure of this formula, one built by analogy with a form of TaPtSi, in space group Pnma.", "Spins are opposed in all of the V–V pairs at 2.71 Å. The spins form alternating (001) layers, 2.7 Å apart.", "This is the lowest state found from seven collinear starts. The list's distances and energies, per V, are from rougher runs with fewer k-points, on the structure relaxed from parallel spins. With the two compared states relaxed and with the full k-points, this state lies 136 meV per V below parallel spins. The list leaves out further states, from −15.0 up."]}}